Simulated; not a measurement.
{"formula": "BaLaCuS3", "space_group": "Pnma", "property": "electric field gradients and quadrupole couplings", "method": {"name": "r²SCAN", "program": "dft", "known_error": "In our tests on 74 crystals, 83 quadrupole couplings of various elements lay typically 10% from the measured ones, and within 25% four times in five, though small ones can be far off."}, "notes": ["The gradients are for atoms at rest. Vzz is the tensor's principal value of largest size. A coupling is the size of eQVzz/h, for the isotope's tabulated quadrupole moment Q (Stone, IAEA, INDC(NDS)-0833, 2021). A site's number counts its element's sites in the structure's order.", "The remaining notes are on the crystal's structure and ground state.", "r²SCAN puts Cu's and Ag's filled d levels too high, so such a compound's gap is typically 0.6 to 1.1 eV too narrow, and can close."], "values": {"sites": {"Ba": {"Vzz_1e21_V_per_m2": 2.56, "asymmetry": 0.05, "isotope": "137Ba", "quadrupole_coupling_size_MHz": 14.6, "highest_NQR_line_MHz": 7.31}, "La": {"Vzz_1e21_V_per_m2": -3.67, "asymmetry": 0.75, "isotope": "139La", "quadrupole_coupling_size_MHz": 18.3, "highest_NQR_line_MHz": 3.68}, "Cu": {"Vzz_1e21_V_per_m2": 3.23, "asymmetry": 0.03, "Vzz_axis": "along c", "isotope": "63Cu", "quadrupole_coupling_size_MHz": 17.2, "highest_NQR_line_MHz": 8.59}, "S1": {"Vzz_1e21_V_per_m2": 3.2, "asymmetry": 0.14, "isotope": "33S", "quadrupole_coupling_size_MHz": 5.36, "highest_NQR_line_MHz": 2.69}, "S2": {"Vzz_1e21_V_per_m2": 6.01, "asymmetry": 0.18, "isotope": "33S", "quadrupole_coupling_size_MHz": 10.1, "highest_NQR_line_MHz": 5.07}, "S3": {"Vzz_1e21_V_per_m2": 2.65, "asymmetry": 0.3, "isotope": "33S", "quadrupole_coupling_size_MHz": 4.45, "highest_NQR_line_MHz": 2.26}}}, "structure": {"cell": {"a": 11.367, "b": 4.243, "c": 11.833}, "sites": [["Ba", "4c", 0.1831, 0.25, 0.0087], ["La", "4c", 0.011, 0.25, 0.6814], ["Cu", "4c", 0.2533, 0.25, 0.2918], ["S", "4c", 0.1124, 0.25, 0.4402], ["S", "4c", 0.2747, 0.25, 0.7056], ["S", "4c", 0.4483, 0.25, 0.3498]], "relaxed_in": "r²SCAN", "starting_structure": "a calculated one from the Materials Project"}, "ground_state": {"method": "r²SCAN", "program": "dft", "energy_above_hull_meV_per_atom": 0, "magnetic_order": "none"}, "notes_on_the_results": {"notes": ["By Löwdin's projections, Cu's d orbitals hold 9.77 electrons, and dxy + dx²−y² − (dxz + dyz)/2 − dz² is +0.01, with z along the axis of Vzz. These counts move charge from anions to cations, so they compare only between sites with like neighbours, and to about 0.03 electron. A positive imbalance makes Vzz more positive, but uneven p orbitals, which aren't counted, often outweigh it."]}, "run_times": {"this_property": ["r²SCAN single point with electric field gradients (24 atoms, 84 k-points): 24 s on 16 vCPUs (AMD EPYC).", "r²SCAN single point (24 atoms, 84 k-points): 13 s on 16 vCPUs (AMD EPYC).", "Together these used 9.9 vCPU-minutes."]}}